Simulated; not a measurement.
{"formula": "BaCu4S3", "space_group": "Cmcm", "property": "point defect", "of": {"defect": "Cl on S's site", "site": ["S", "8f", 0, 0.3504, 0.5513]}, "method": {"name": "HSE06 supercell at one k-point, with the atoms held where r²SCAN left them after a search in PBEsol, and corrected for its size", "program": "VASP 6.6.1, with our DFT code for the band gap and the permittivities, and pydefect 0.10.1 for the correction", "known_error": "Twenty donors' levels were 0.13 eV from measured ones on average, but the eight deeper than 0.1 eV were 0.3 off and the worst 1.2."}, "notes": ["Only the nearest neighbours are listed, so longer bonds may be left out.", "The remaining notes are on the crystal's structure and ground state.", "r²SCAN puts Cu's and Ag's filled d levels too high, so such a compound's gap is typically 0.6 to 1.1 eV too narrow, and can close."], "caution": "Some of these results are doubtful; see the notes after them.", "values": {"host_band_gap_eV": 0.88, "stable_charges": [1, 0], "further_charges_may_be_stable": true, "transition_levels": [{"charges": "+1/0", "above_valence_band_eV": null, "below_conduction_band_eV": null}]}, "structure": {"cell": {"a": 3.93, "b": 14.476, "c": 10.099}, "sites": [["Ba", "4c", 0, 0.2544, 0.25], ["Cu", "8f", 0, 0.092, 0.5218], ["Cu", "8f", 0, 0.5026, 0.1267], ["S", "4c", 0, 0.9422, 0.25], ["S", "8f", 0, 0.3504, 0.5513]], "relaxed_in": "r²SCAN", "starting_structure": "a measured one from the Crystallography Open Database"}, "ground_state": {"method": "r²SCAN", "program": "our DFT code", "energy_above_hull_meV_per_atom": 9, "magnetic_order": "none"}, "notes_on_the_results": {"notes": ["The perfect crystal gains by a distortion that a defect or a carrier set off in another calculation, so it is probably unstable at 0 K, and these numbers are for the undistorted form.", "Charges from +1 to −1 were calculated, in a supercell of 80 atoms whose images lie 10.1 Å apart. There, at one mean-value k-point, away from Γ, VASP relaxed twelve defect structures with PBEsol, and then, with r²SCAN, the best at each charge that the defect held. A relaxation stops, often at its first step in the second functional, once it is predicted to gain under 4 meV more in the first or 8 meV in the second, and that gain is counted. One that runs out of steps may have up to 50 meV left. The size correction (after Kumagai and Oba) uses a static permittivity of 14 to 29 by axis, from our DFT code's perturbation theory with r²SCAN. That functional gives this crystal a direct gap of only 0.46 eV, so the permittivity is a rough one, from a coarse k-mesh that avoids the points of high symmetry. Of two sites it is on the one that is lowest at a charge of +1, by 0.07 eV in PBEsol. Its other charges were started only there, and on another site its levels may differ.", "VASP then ran HSE06 on three of the defect's structures and on the perfect cell, with the atoms held. Those are the states that were stable in r²SCAN or might become so, and the hybrid hasn't tested any other charge. The valence-band top is the perfect cell's highest level, moved by r²SCAN's step from its k-point to the true top, and the gap of 0.9 eV is HSE06's by our DFT code.", "As the Fermi level rises through the gap, the defect's charge goes from +1 to 0. (+1/0) isn't settled: at a charge of 0, not every starting structure settled in the search for a distortion that traps its electron. It isn't known whether the defect can turn negative.", "Counting from the valence-band top, the study from r²SCAN's energies, in the same gap, has (+1/0) not settled.", "At a charge of +1, it has 3 Cu at 2.27 to 3.02 Å and 2 Ba at 3.19 Å, where S had 4 Cu at 2.26 to 2.84 Å and 2 Ba at 3.19 Å (of which 1 Cu is now 3.22 Å away), and 5 Cu atoms have moved 0.6 to 0.8 Å off their sites.", "These further numbers aren't settled. By HSE06's own states, at +1, 0 and −1, (+1/0) lies 0.23 eV inside the conduction band."]}, "run_times": {"this_property": ["Our DFT code, r²SCAN single point (16 atoms, 48 k-points): 18 s on 4 vCPUs (AMD EPYC).", "Our DFT code, HSE06 single point with band energies (16 atoms, 81 k-points, bands at 1 k-point): 3.9 min on 16 vCPUs (AMD EPYC).", "Our DFT code, HSE06 single point (16 atoms, 81 k-points): 3.2 min on 16 vCPUs (AMD EPYC).", "Our DFT code, r²SCAN single point with band energies (16 atoms, 81 k-points, bands at 4 k-points): 20 s on 4 vCPUs (AMD EPYC).", "Our DFT code, r²SCAN DFPT permittivity and Born charges with their ground state (16 atoms, 48 k-points): 6.2 min on 16 vCPUs (AMD EPYC).", "Our DFT code, r²SCAN DFPT Γ-point phonons with their ground state (16 atoms, 48 k-points): 50 min on 16 vCPUs (AMD EPYC).", "pydefect, finite-size charge corrections, 13 runs: 2 to 3 s each on 4 vCPUs, summing to 31 s.", "Its runs, timed or not, include those on the perfect crystal, and the semilocal search for the defect's structures."]}}